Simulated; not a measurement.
{"material": "amorphous Sn₇₆Ga₂₄ oxide", "nominal_atomic_percent": {"Ga": 8.33, "O": 65.28, "Sn": 26.39}, "how_its_cells_were_made": "The learned potential PET-MAD-S 1.6 cooled 6 melts of about 98 atoms (starting temperature 3300 to 3800 K) at 73 to 85 K/ps, with its pressure corrected to DFT's, to 45% of their starting temperature, and then to 300 K in a few ps. VASP, in r²SCAN+rVV10 without spin, then relaxed each glass's atoms and volume at 0 K. Springs kept the hot anions from pairing. So fast a quench leaves more disorder than a real glass has, and the composition may really crystallise or unmix.", "cell": "Number 4 of 6. One cell's values scatter about the glass's.", "atoms_in_the_cell": {"Ga": 8, "O": 64, "Sn": 26}, "structure": {"method": "A learned potential's quench, last relaxed in r²SCAN+rVV10 by our DFT code.", "cubic_cell_side_angstrom": 10.718, "positions_angstrom": {"Ga": [[5.95, 2.83, 6.29], [9.82, 4.79, 8.14], [1.73, 6.37, 8.79], [5.09, 7.19, 2.33], [3.01, 1.21, 5.3], [3.68, 8.24, 10.6], [9.29, 6.11, 5.71], [2.56, 5.78, 2.08]], "O": [[6.45, 0.59, 8.92], [3.49, 8.1, 6.54], [9.37, 4.14, 0.73], [9.2, 6.24, 2.45], [8.36, 3.87, 8.84], [3.95, 10.51, 4.51], [6.86, 4.05, 1.97], [9.7, 4.38, 6.24], [6.34, 9.57, 6.01], [3.06, 0.67, 1.68], [1.82, 0.34, 6.51], [10.05, 8.28, 1.17], [8.69, 1.37, 2.33], [3.91, 4.44, 6.16], [6.95, 0.97, 4.62], [2.74, 5.87, 4.0], [0.92, 8.64, 6.5], [8.16, 6.34, 10.29], [4.59, 1.54, 6.41], [1.5, 10.67, 9.26], [0.9, 6.28, 1.67], [7.79, 6.5, 4.85], [9.77, 1.1, 5.32], [3.49, 2.47, 4.0], [7.39, 2.18, 0.01], [1.31, 2.62, 0.49], [10.39, 8.48, 9.34], [9.2, 9.25, 5.96], [4.24, 10.0, 8.2], [5.93, 0.93, 2.29], [10.13, 9.42, 3.54], [8.93, 0.05, 7.97], [5.69, 4.98, 10.3], [1.44, 2.97, 5.53], [7.71, 9.85, 0.37], [0.2, 5.71, 9.56], [2.31, 8.06, 9.25], [6.73, 7.06, 1.6], [7.45, 9.28, 3.25], [9.32, 6.62, 7.48], [3.32, 4.13, 2.14], [1.55, 0.43, 3.94], [0.42, 2.83, 2.9], [3.06, 5.07, 8.8], [4.41, 1.52, 10.37], [5.56, 3.38, 8.03], [7.24, 8.5, 8.56], [0.11, 6.59, 4.76], [5.0, 7.41, 9.37], [5.41, 5.85, 3.54], [8.61, 3.64, 3.87], [5.78, 6.43, 7.05], [6.0, 3.49, 4.57], [5.2, 9.28, 0.31], [2.25, 8.97, 1.02], [2.79, 2.3, 8.24], [0.53, 3.5, 8.19], [10.54, 0.17, 1.17], [3.75, 6.79, 1.13], [1.47, 5.91, 6.98], [7.58, 2.05, 6.88], [9.93, 1.73, 9.87], [1.78, 8.33, 3.78], [4.58, 8.78, 2.99]], "Sn": [[5.83, 10.11, 3.96], [8.15, 1.76, 8.85], [1.16, 1.96, 9.33], [8.01, 0.2, 6.14], [5.44, 8.37, 7.42], [10.08, 2.28, 1.17], [4.17, 4.37, 4.18], [0.63, 9.5, 10.7], [5.05, 5.32, 8.49], [7.43, 4.25, 10.68], [4.63, 1.42, 8.43], [9.13, 8.61, 7.89], [5.99, 0.5, 0.3], [2.23, 3.95, 7.11], [2.38, 9.51, 7.68], [2.02, 7.13, 5.46], [9.91, 6.15, 0.52], [2.82, 9.86, 2.89], [10.28, 3.01, 4.83], [6.81, 7.98, 10.51], [7.13, 2.38, 3.16], [10.68, 7.55, 3.04], [7.46, 5.56, 3.2], [8.83, 10.03, 2.06], [2.35, 2.35, 2.31], [0.3, 10.21, 5.23]]}}, "density": {"method": "The volume that VASP's r²SCAN+rVV10 gave after the learned potential's quench.", "known_error": "It was 4% from the measured density (root mean square) in 45 oxide glasses and dense films.", "g_per_cm3": 6.3}, "thermal_conductivity": {"method": "Calculated by the harmonic theory of Allen and Feldman, in r²SCAN+rVV10 without spin, by our plane-wave PAW DFT code. That relaxed the cell's atoms again at its volume, to 0.003 eV/Å, and found its force constants by perturbation theory, at 500 eV and Γ. They were interpolated to 4×4×4 wavevectors, with the long-ranged forces of the Born charges. A mode's diffusivity sums its couplings to the others by the heat flux, and we gave that sum's delta function a Gaussian's standard deviation of 1.1 meV, which is four spacings of the lower half of the modes. The modes have Bose–Einstein statistics, and the structure is frozen at every temperature. Anharmonicity, the long free paths of sound waves, any electrons' heat and a film's interfaces are left out.", "known_error": "It usually reads low, and it failed its check on films. For about 55 bulk oxide glasses at room temperature, it gave a median 0.8 of the measured value, and 0.65 to 1.1 for eight in ten. About a quarter of those were measured as diffusivities, which we multiplied by our own heat capacities. For 19 oxide and nitride films the median was 0.8 too, but that range was 0.5 to 1.6, and it predicted the changes between one laboratory's films no better than assuming none. In–Zn and In–Ga–Zn oxides read 0.45 to 0.75, and no oxide of Hf or Zr could be checked. Other temperatures are nearly unchecked, and the cold values can be much lower still, as Si₃N₄'s was at 100 K.", "at_300_k_w_per_m_k": 0.821, "along_x_y_and_z_at_300_k_w_per_m_k": [0.82, 0.8, 0.843], "by_temperature_w_per_m_k": {"100 K": 0.44, "150 K": 0.589, "200 K": 0.694, "250 K": 0.768, "300 K": 0.821, "400 K": 0.887, "500 K": 0.923, "600 K": 0.945}}, "dielectric_response": {"method": "Perturbation theory in r²SCAN+rVV10 by our DFT code, on a shifted 2×2×2 mesh, with the ions' part from the harmonic modes at Γ. One soft mode can dominate that part in a cell.", "known_error": "These weren't themselves checked against measurements. In 356 oxide cells both constants were a median 2% above those of a method in VASP, whose static constant erred by about 25% against measured oxides. That one was 1.6 to 1.8 times too high for five of nine films with much La or Zr, and only 0.4 to 0.6 of the four highest measured constants, those of Nb₂O₅, SrTa₂O₆, LaLuO₃ and a bismuth borate.", "electronic_dielectric_constant": 4.12, "static_dielectric_constant": 13.8, "mean_born_charges_e": {"Ga": 3.05, "O": -2.05, "Sn": 4.09}}, "run_times": ["r²SCAN+rVV10 relaxation, perturbation theory with a field and Allen–Feldman sums in our DFT code (98 atoms): 596 s on 16 vCPUs (AMD EPYC)."]}